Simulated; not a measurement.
{"series": "Ce on Zr's site in different crystals", "what_changes": "the host, in order of its band gap", "about": "These values are gathered from the members' own records, and the series may have further members that aren't given here. A pair of members is compared in the methods that have both. The methods disagree on it if two put it in opposite orders, each by more than any stated margin, and it's otherwise too close to tell if one is within that margin. Signs are counted likewise. A percentage is null where the mean size is within the margin. Agreement between methods doesn't show that they're right.", "quantities": [{"quantity": "the acceptor level, at which it turns negative, in eV above the valence-band top", "methods_and_checks": ["Each member is one guest atom in a supercell at one k-point, corrected for the cell's size, and usually by a larger cell in r²SCAN, which in narrow gaps has four. With VASP its structures were searched for in PBEsol and relaxed in r²SCAN, with rVV10 where that is named. The hybrids HSE06 and DD-RSH-CAM, in our DFT code, start mainly from those and from each other's, and r²SCAN's levels are set against HSE06's band edges, so the three aren't independent. Spin–orbit coupling is left out. Where an element has several sites, members may be on different ones. A value that isn't settled is left out, and the members' own records have further doubts. On 104 measured levels r²SCAN was 14% of the gap off on average, which passed our mark. It missed on 3d metals on a site and in Ge. On 105 measured levels HSE06 was 13% of the gap off on average, which passed our mark. It missed on 3d metals on a site, on interstitials and in Ge. On 98 measured levels DD-RSH-CAM was 16% of the gap off on average, which passed our mark. It missed on 3d metals on a site, on interstitials, in Ge, on single acceptors, on interstitial hydrogen and on 3d metals. The tests of the method as it's run here weren't blind: the calculation, and our rules for which values count, were refined after results on those cases had been seen, though nothing was fitted to them. In earlier blind tests against measurement, all three passed our mark on hydrogen and missed it on single donors, and r²SCAN passed it on 3d metals and missed it on single acceptors. A level in the gap is never negative, so the tally of signs says nothing here."], "members": [{"member": "ZrO2 (P2_1/c)", "r²SCAN": 3.77, "HSE06": 3.56, "DD-RSH-CAM": 4.33}, {"member": "HfZrO4 (Cmmm)", "note": "It has no larger supercell.", "r²SCAN": 3.58, "HSE06": 3.4, "DD-RSH-CAM": 4.2}, {"member": "HfZrO4 (P-1)", "r²SCAN": 3.76, "HSE06": 3.58, "DD-RSH-CAM": 4.4}, {"member": "ZrO2 (Pca2_1)", "r²SCAN": 3.69, "HSE06": 3.4, "DD-RSH-CAM": 4.11}, {"member": "HfZrO4 (P2_1)", "r²SCAN": 3.67, "HSE06": 3.47, "DD-RSH-CAM": 4.21}, {"member": "ZrO2 (P4_2/nmc)", "r²SCAN": 3.99, "HSE06": 3.67, "DD-RSH-CAM": 4.31}, {"member": "ZrSiO4 (I4_1/amd)", "r²SCAN": 4.09, "HSE06": 3.62, "DD-RSH-CAM": 4.65}], "agreement": {"margin": 0.05, "all methods": {"on_each_member's_sign": {"agree": 7, "disagree": 0}, "on_each_pair's_order": {"agree": 13, "disagree": 2, "too_close_to_tell": 6}}, "HSE06 against r²SCAN": {"on_each_member's_sign": {"agree": 7, "disagree": 0}, "on_each_pair's_order": {"agree": 16, "disagree": 0, "too_close_to_tell": 5}, "mean_difference": -0.264, "mean_absolute_difference_as_percent_of_the_mean_size": 7.0, "mean_absolute_difference_in_changes_between_members_as_percent_of_their_mean_size": 55.1}, "DD-RSH-CAM against r²SCAN": {"on_each_member's_sign": {"agree": 7, "disagree": 0}, "on_each_pair's_order": {"agree": 15, "disagree": 2, "too_close_to_tell": 4}, "mean_difference": 0.523, "mean_absolute_difference_as_percent_of_the_mean_size": 13.8, "mean_absolute_difference_in_changes_between_members_as_percent_of_their_mean_size": 61.3}}}, {"quantity": "formation energy from the elements at 0 K, with the Fermi level in mid-gap, in eV", "methods_and_checks": ["The guest comes from its element at 0 K, and any atom that it replaces returns to its own, so no compound limits their chemical potentials. The Fermi level is in the middle of HSE06's gap, and each method has its own lowest charge there. The elements have r²SCAN's structures and magnetic orders in each method, but for weak moments and moves worth under 0.05 eV, and any change that r²SCAN found in a larger supercell is added in each. Unless it's noted otherwise, the r²SCAN and rev-vdW-DF2 values are VASP's, shifted by our DFT code's difference from it on single points in r²SCAN. The HSE06 value comes from the same code and supercells as its levels, with no dispersion forces. The rev-vdW-DF2 value comes from single points in VASP on r²SCAN's structures and spins, at each charge within 0.5 eV of the lowest in r²SCAN. HSE06's and rev-vdW-DF2's formation energies haven't been checked against measurements."], "members": [{"member": "ZrO2 (P2_1/c)", "note": "HSE06's value rests on elemental Ce and Zr, and a hybrid is poorly suited to a metal with partly filled d bands.", "r²SCAN": 0.89, "HSE06": 0.33, "rev-vdW-DF2": 0.89}, {"member": "HfZrO4 (Cmmm)", "note": "HSE06's value rests on elemental Ce and Zr, and a hybrid is poorly suited to a metal with partly filled d bands. It has no larger supercell.", "r²SCAN": 0.88, "HSE06": 0.37, "rev-vdW-DF2": 0.92}, {"member": "HfZrO4 (P-1)", "note": "HSE06's value rests on elemental Ce and Zr, and a hybrid is poorly suited to a metal with partly filled d bands.", "r²SCAN": 0.95, "HSE06": 0.42, "rev-vdW-DF2": 0.98}, {"member": "ZrO2 (Pca2_1)", "note": "HSE06's value rests on elemental Ce and Zr, and a hybrid is poorly suited to a metal with partly filled d bands.", "r²SCAN": 0.67, "HSE06": 0.14, "rev-vdW-DF2": 0.67}, {"member": "HfZrO4 (P2_1)", "note": "HSE06's value rests on elemental Ce and Zr, and a hybrid is poorly suited to a metal with partly filled d bands.", "r²SCAN": 0.72, "HSE06": 0.22, "rev-vdW-DF2": 0.75}, {"member": "ZrO2 (P4_2/nmc)", "note": "HSE06's value rests on elemental Ce and Zr, and a hybrid is poorly suited to a metal with partly filled d bands.", "r²SCAN": 0.5, "HSE06": -0.03, "rev-vdW-DF2": 0.49}, {"member": "ZrSiO4 (I4_1/amd)", "note": "HSE06's value rests on elemental Ce and Zr, and a hybrid is poorly suited to a metal with partly filled d bands.", "r²SCAN": 0.92, "HSE06": 0.28, "rev-vdW-DF2": 1.02}], "agreement": {"margin": 0.1, "all methods": {"on_each_member's_sign": {"agree": 6, "disagree": 0, "too_close_to_tell": 1}, "on_each_pair's_order": {"agree": 13, "disagree": 0, "too_close_to_tell": 8}}, "HSE06 against r²SCAN": {"on_each_member's_sign": {"agree": 6, "disagree": 0, "too_close_to_tell": 1}, "on_each_pair's_order": {"agree": 13, "disagree": 0, "too_close_to_tell": 8}, "mean_difference": -0.543, "mean_absolute_difference_as_percent_of_the_mean_size": 68.7, "mean_absolute_difference_in_changes_between_members_as_percent_of_their_mean_size": 25.7}, "rev-vdW-DF2 against r²SCAN": {"on_each_member's_sign": {"agree": 7, "disagree": 0}, "on_each_pair's_order": {"agree": 14, "disagree": 0, "too_close_to_tell": 7}, "mean_difference": 0.0271, "mean_absolute_difference_as_percent_of_the_mean_size": 3.8, "mean_absolute_difference_in_changes_between_members_as_percent_of_their_mean_size": 21.8}}}]}